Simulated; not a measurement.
{"formula": "ZnGaAlTeSe3", "space_group": "P1", "property": "lattice thermal conductivity", "of": {"temperature_K": 600}, "method": {"name": "the phonons' Boltzmann equation with three-phonon, four-phonon and isotope scattering, and wave-like tunnelling between branches, on forces from r²SCAN+rVV10", "program": "The DFT code, phono3py 4.13 and FourPhonon 1.3, with our own scripts for the force constants", "known_error": "In our test of r²SCAN near 300 K on 44 crystals that are bonded in three dimensions, it lay typically 13% above single crystals' measured values and 50% above polycrystals', and one in ten was off by a factor of 2."}, "notes": ["Ga and Al are ordered here on sites with like surroundings, over which a real sample may mix them at random. The conductivity is the ordered model's. Scattering by disorder is left out, so the disordered alloy's may be several times lower, above all where it mixes unlike masses.", "The conductivity is a mean over directions, for the perfect lattice as it is at 0 K, whether or not that survives to this temperature.", "The force constants were fitted to the forces in 296 randomly displaced supercells, with Born charges found by perturbation theory with r²SCAN.", "The strongest bonds set the cubic forces' share, which says little of a loosely held atom.", "The carriers' medians are weighted by the heat that each mode carries, and that of the free path needn't be the product of the other two. These medians follow whichever modes still carry the heat, so more scattering can raise them.", "Branches are counted from the lowest at each wavevector.", "The phonons' mesh has 1,573 wavevectors, and a listed mode's share of the heat is that of all its equivalent wavevectors together. The modes nearest Γ also stand for the longer waves that the mesh misses, so their shares, and those of the lowest frequencies, depend on the mesh.", "Tunnelling between branches is in the conductivity, and is left out of the shares of the heat and of the medians.", "An element's sites are numbered in the order in which the structure lists them.", "Wavevectors q are in the reciprocal axes of the conventional cell.", "The values leave out spin–orbit coupling.", "The remaining notes are on the crystal's structure and ground state.", "The gap in r²SCAN+rVV10 is typically 20 to 30% too narrow, by our tests.", "With spin–orbit coupling a gap in r²SCAN+rVV10 is usually too narrow, so it needn't be nearer the real one than the gap without."], "structure": {"cell": {"a": 5.646, "b": 5.669, "c": 6.771, "alpha": 113.42, "beta": 113.74, "gamma": 91.04}, "sites": [["Zn", "1a", 0, 0, 0], ["Ga", "1a", 0.2261, 0.7413, 0.4876], ["Al", "1a", 0.4832, 0.518, 0.0021], ["Te", "1a", 0.6199, 0.1418, 0.7199], ["Se", "1a", 0.1025, 0.6117, 0.7395], ["Se", "1a", 0.3775, 0.3831, 0.257], ["Se", "1a", 0.8571, 0.8846, 0.2559]], "relaxed_in": "r²SCAN+rVV10", "starting_structure": "a calculated one from the Open Quantum Materials Database"}, "values": {"conductivity_W_per_m_K": 3.6, "conductivity_by_axis_W_per_m_K": {"a": 3.4, "b": 3.3, "c": 4.2}, "principal_conductivities_W_per_m_K": [3.2, 3.4, 4.3], "isotopically_pure_conductivity_W_per_m_K": 3.7, "conductivity_in_100_nm_grains_W_per_m_K": 2.3, "conductivity_by_axis_within_one_100_nm_grain_W_per_m_K": {"a": 2.1, "b": 2.1, "c": 2.6}, "frequency_below_which_heat_is_carried_in_100_nm_grains_cm-1": {"50%": 46, "90%": 91}, "percent_of_heat_by_the_lowest_three_branches_in_100_nm_grains": 81, "lattice_thermal_diffusivity_mm2_per_s": 2.3, "isochoric_heat_capacity_MJ_per_m3_K": 1.6, "heat_carriers": {"median_free_path_nm": 51, "median_speed_km_per_s": 2.2, "median_lifetime_ps": 21, "percent_of_heat_capacity_that_carries_half_the_heat": 1.1}, "frequency_below_which_heat_is_carried_cm-1": {"50%": 39, "90%": 75}, "percent_of_heat_by_frequency_cm-1": {"0 to 10": 2, "10 to 20": 16, "20 to 30": 17, "30 to 40": 18, "40 to 50": 18, "50 to 60": 13, "60 to 70": 5, "70 to 80": 3, "80 to 90": 2, "90 to 100": 2, "over 100": 5}, "percent_of_heat_by_branch": {"1": 36, "2": 29, "3": 23, "4": 2, "5": 2, "6": 2, "7 to 21": 6}, "modes_that_carry_the_most_heat": [{"branch": 1, "at": "q = (1/13, 0, 0)", "equivalent_wavevectors": 2, "frequency_cm-1": 10, "speed_km_per_s": 2.8, "lifetime_ps": 160, "percent_of_heat": 1.7}, {"branch": 3, "at": "q = (1/13, 0, 0)", "equivalent_wavevectors": 2, "frequency_cm-1": 19, "speed_km_per_s": 3.9, "lifetime_ps": 71, "percent_of_heat": 1.5}, {"branch": 1, "at": "q = (0, 1/11, 0)", "equivalent_wavevectors": 2, "frequency_cm-1": 13, "speed_km_per_s": 2.7, "lifetime_ps": 120, "percent_of_heat": 1.4}, {"branch": 3, "at": "q = (0, 0, 1/11)", "equivalent_wavevectors": 2, "frequency_cm-1": 20, "speed_km_per_s": 3.8, "lifetime_ps": 69, "percent_of_heat": 1.4}, {"branch": 1, "at": "q = (0, 1/11, −1/11)", "equivalent_wavevectors": 2, "frequency_cm-1": 12, "speed_km_per_s": 2.4, "lifetime_ps": 130, "percent_of_heat": 1.2}, {"branch": 3, "at": "q = (0, 1/11, 0)", "equivalent_wavevectors": 2, "frequency_cm-1": 22, "speed_km_per_s": 3.7, "lifetime_ps": 52, "percent_of_heat": 1.2}, {"branch": 3, "at": "q = (1/13, 0, −1/11)", "equivalent_wavevectors": 2, "frequency_cm-1": 24, "speed_km_per_s": 4.2, "lifetime_ps": 42, "percent_of_heat": 1.1}, {"branch": 1, "at": "q = (0, 0, 1/11)", "equivalent_wavevectors": 2, "frequency_cm-1": 14, "speed_km_per_s": 2.6, "lifetime_ps": 110, "percent_of_heat": 1.1}], "heat_capacity_weighted_anharmonic_linewidth_percent_of_frequency": 1.9, "cubic_forces_at_classical_thermal_displacements_percent_of_harmonic": 25, "four_phonon_percent_of_heat_carrying_phonons_scattering": 14, "tunnelling_percent_of_conductivity": 2}, "ground_state": {"method": "r²SCAN+rVV10", "program": "dft", "energy_above_hull_meV_per_atom": 29, "magnetic_order": "none"}, "notes_on_the_results": {"notes": ["The direction of the lowest principal value lies 40° from a.", "The conductivity would be 18% higher without four-phonon scattering, and unchanged in the relaxation-time approximation.", "Our own correction for the longest sound waves, which phono3py's mesh samples poorly, gives 10% of the conductivity.", "The grains' walls are taken to scatter every phonon. The conductivity in grains includes 0.08 W/(m K) of tunnelling, which was calculated again with the walls' scattering added to the modes' widths. The values by axis within one grain include tunnelling.", "By the fitted force constants, the lowest optical mode at Γ is 74 cm⁻¹, with 35% of its kinetic energy on Se (13% on Se1 and 12% on Se3), 28% on Te and 27% on Zn; and the lowest mode of the waves that double the cell, at q = (0, 1/2, 1/2), is 45 cm⁻¹, with 38% of its kinetic energy on Se (19% on Se2 and 13% on Se3), 29% on Te, 18% on Ga and 11% on Zn. A mode can be low because its atoms are heavy, so these shares needn't show which atom is held most loosely.", "A separate calculation of its harmonic spectrum, by frozen waves, found no imaginary mode at its own wavevectors."]}, "run_times": {"this_property": ["Drawing of randomly displaced supercells: 1 s on 4 vCPUs (AMD EPYC).", "r²SCAN+rVV10 single point, 200 runs: from 6 s (21 atoms, 18 k-points) to 17 s (35 atoms, 9 k-points) on 16 vCPUs, summing to 34 min.", "r²SCAN+rVV10 single point, 100 runs: from 15 s (21 atoms, 12 k-points) to 30 s (28 atoms, 9 k-points) on 4 vCPUs (AMD EPYC), summing to 36 min.", "r²SCAN DFPT permittivity and Born charges with their ground state (7 atoms, 100 k-points, further k-points of its own for the field's response): 60 s on 16 vCPUs (AMD EPYC).", "phono3py and FourPhonon, phonon Boltzmann transport with three-phonon scattering and randomly sampled four-phonon processes, after a fit of force constants to given forces (7 atoms, 1,573 three-phonon q-points): 11 min on 16 vCPUs (AMD EPYC).", "Together these used 15 vCPU-hours."]}}